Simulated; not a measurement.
{"formula": "Rb2Sr(TeO3)2", "space_group": "R-3m", "property": "refractive index and optical absorption", "method": {"name": "r²SCAN by independent particles, moved to HSE06's gap, without excitons, local fields, phonons or spin–orbit coupling", "program": "dft", "known_error": "In our tests on 54 crystals with direct gaps over 1.2 eV, it missed the refractive index measured below the gap by 3% on average, while Abbe numbers were about a quarter too high, and absorption near the edge was often only half the measured."}, "notes": ["Local fields, which are strong in a molecule or a molecular ion, would lower the index most along its bonds, and can halve the birefringence. If p, d or f levels of Te form a band edge, spin–orbit coupling mixes them, which can brighten a weak or forbidden transition, though not one that parity forbids, and can shrink the spread between polarisations.", "Coordinates of k are in the reciprocal axes of the conventional cell.", "The remaining notes are on the crystal's structure and ground state.", "The gap in r²SCAN is typically 20 to 30% too narrow, by our tests."], "structure": {"cell": {"a": 6.225, "c": 20.302}, "sites": [["Rb", "6c", 0, 0, 0.1906], ["Sr", "3a", 0, 0, 0], ["Te", "6c", 0, 0, 0.3757], ["O", "18h", 0.1563, 0.8437, 0.5856]], "relaxed_in": "r²SCAN", "starting_structure": "a calculated one, made by putting other elements into a structure from the Materials Project or the Crystallography Open Database and relaxing it with the learned potential PET-OMat"}, "values": {"refractive_index_at_long_wavelengths": 1.77, "electronic_permittivity": 3.14, "refractive_index_at_589_nm": 1.81, "refractive_index_at_589_nm_by_polarisation": {"across c": 1.86, "along c": 1.7}, "birefringence_at_long_wavelengths": 0.14, "birefringence_at_589_nm": 0.157, "abbe_number": 29, "onset_of_direct_absorption_at_1_per_μm_eV": 4.87, "onset_above_band_gap_eV": 0.05, "onset_of_direct_absorption_at_10_per_μm_eV": 4.93, "direct_absorption_at_589_nm_per_μm": 0, "efficiency_of_an_ideal_solar_cell_0.5_μm_thick_by_direct_absorption_percent": 0.0}, "ground_state": {"method": "r²SCAN", "program": "dft", "energy_above_hull_meV_per_atom": 22, "magnetic_order": "none"}, "notes_on_the_results": {"notes": ["Every transition is moved up by 0.83 eV, which makes the least direct gap 4.87 eV, as in HSE06. The band gap in HSE06 is 4.82 eV, and without phonons nothing is absorbed between the two.", "The transition across r²SCAN's least direct gap, at a point near k = (0.32, 0.35, 0.31), is weak: its Kane energy 2|p|²/m is 0.53 eV, as a mean over polarisations (0.79 across c and 0.00 along c). The first transition at that point whose mean Kane energy is 1 eV or more lies 2.12 eV higher. But absorption is strong just above that gap, so the transition across the least direct gap doesn't describe the edge.", "Some polarisation reaches 1 per μm at 4.87 eV, and at 5.60 eV all of them do, a spread of 0.73 eV. By axis, it is first reached at 4.87 eV across c and 5.60 eV along c.", "Up to 12 eV, the mean ε₂, smoothed by 0.1 eV, has 6 peaks, of which the lowest in energy and the most prominent are 2.7 at 5.8 eV, 3.2 at 7.5 eV, 3.7 at 8.8 eV and 3.1 at 10.7 eV.", "The onsets share the error of HSE06's gap. In our tests on crystals other than halides to which it gave 4 to 6 eV, HSE06 missed 14 measured band gaps by 0.4 eV on average, nearly always too narrow, and 28 edges of absorption by as much, either way."]}, "run_times": {"this_property": ["HSE06 single point with band energies (11 atoms, 25 k-points, bands at 5 k-points): 20 s on 16 vCPUs (Intel Xeon).", "r²SCAN single point with independent-particle optics (11 atoms, 108 k-points, 97 bands, k·p interpolation between the k-points): 19 s on 4 vCPUs (AMD EPYC).", "r²SCAN single point with independent-particle optics (11 atoms, 108 k-points, 1 k-point for the optics, 29 empty bands): 6 s on 4 vCPUs (AMD EPYC).", "Together these used 7.0 vCPU-minutes."]}}